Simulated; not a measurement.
{"formula": "MgNi4P2", "space_group": "P4_2/mnm", "property": "Bader charges", "method": {"name": "r²SCAN, with Bader's analysis of the density", "program": "our DFT code", "known_error": "In our tests on over 100 crystals, our DFT code's and VASP's mean charges of an element differed by 0.01 e in the median, and by about 0.3 e at most, in perchlorates, where our DFT code's match a calculation with all the electrons."}, "notes": ["A Bader charge is not an oxidation state: in a salt it's usually smaller, and in an alloy it also counts how the atoms share the space.", "Our own script averages the atoms' charges, and gives any maximum of the density on a bond between two like atoms of a non-metal or metalloid to those atoms.", "Electrons between the atoms, as in an electride, count as an atom's unless the density has a maximum there."], "structure": {"cell": {"a": 6.974, "c": 3.462}, "sites": [["Mg", "2a", 0, 0, 0], ["Ni", "8i", 0.1764, 0.5724, 0], ["P", "4f", 0.2692, 0.2692, 0]], "relaxed_in": "r²SCAN", "starting_structure": "a calculated one, made by putting other elements into a structure from the Materials Project or the Crystallography Open Database and relaxing it with the learned potential PET-OMat"}, "values": {"mean_charges_e": {"Mg": 1.68, "Ni": -0.04, "P": -0.77}, "mean_basin_volumes_Å3": {"Mg": 5.5, "Ni": 11.6, "P": 16.2}}, "ground_state": {"method": "r²SCAN", "program": "our DFT code", "energy_above_hull_meV_per_atom": 0, "magnetic_order": "none"}, "run_times": {"this_property": ["Our DFT code, r²SCAN single point with Bader charges (14 atoms, 504 k-points): 54 s on 4 vCPUs (AMD EPYC)."]}}